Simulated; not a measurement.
{"property": "core-level binding energies and their shifts (XPS)", "surface": "bare Cu₂O(111)", "species": "GaEt3 (triethylgallium), after a reaction on the surface. It is split into C4H10Ga (bonded to the surface's O) and C2H5CuO (with CuO from the slab, with no bond to the surface). Within the adsorbate 1 Ga–C bond opened. Within the slab 3 Cu–O bonds opened.", "structure_from": "r²SCAN+rVV10 in our DFT code relaxed it, after a search with a learned potential. That search was for the whole adsorbate and met this product on the way, so other products may lie lower, and the barrier to it wasn't calculated. In that functional it lies at -2.88 eV from the clean slab and the free adsorbate.", "series": ["Core levels of the products of the adsorption of GaEt3 on bare oxides, changing the oxide"], "slab": "The slab was cut from the bulk crystal, with 4 trilayers, of which the lowest 2 are held. Its back is bare and relaxed. Here its cell has 32 O, 64 Cu, Ga, 6 C and 15 H in all, on 1.24 nm², which makes 0.81 of the added species per nm². This is the stoichiometric face, whose singly bonded Cu have sunk sideways, 1.6 Å from their sites, and move easily. A face without them may be more stable, and wasn't tried. The clean face is metastable, as a rearranged form of a slab of 96 atoms lies about 0.1 eV lower in r²SCAN+rVV10.", "definition": "A binding energy is the energy that takes one electron out of that atom's core shell, with the other electrons relaxed and the nuclei held, as in the main line of an X-ray photoelectron spectrum (XPS). It counts from the clean face's vacuum level, with the substrate's own lines held where they are on the clean face, as spectra are aligned in practice. A measured spectrum counts from the sample's Fermi level, and so lies several eV lower, so it's the distances between the lines here, the substrate's included, that compare with one. A shift is this line less the other, so that a positive one is a higher binding energy. Its initial-state part is the change in the depth of the shell's Kohn–Sham level without a hole, and its final-state part is the rest, which is negative where the hole is better screened. Satellites, multiplets and vibrations are left out.", "method": "Plane-wave PAW DFT in VASP 6.6.1, in r²SCAN, HSE06 and PBEsol, all on that one structure, with a cutoff of 450 eV, real-space projectors, Gaussian smearing of 0.05 eV, the Γ point, and the Coulomb kernel cut off across the vacuum. The PAW files are O, Cu, Ga_d, C and H. Each energy is the difference of two self-consistent total energies, with and without the hole (ΔSCF). The hole is spherical and has no spin, and the rest of the core is frozen. The runs have no spin. The electron leaves the slab. Our own classical correction turns the thin slab, with a hole in every cell, into a thick solid with one hole. It treats the hole as a charge in a layered dielectric (after Komsa and Pasquarello, Phys. Rev. Lett. 110, 095505, 2013), whose permittivity is the slab's own answer to a field in r²SCAN. With a hole the bands' fillings are held, with few or no empty bands, so VASP's warnings of too few bands and of their order are expected. The energy is minimised until a step gains under 3 meV, or for at most 16 steps (twice, if those still gain over 30), in PBEsol from the ground state's orbitals, and then in each other functional from the last one's. That aims at the state which grows out of the ground state, though where the hole pulls an empty level down, electrons can drift into it. Charges are Bader's, from critic2, and count the hole's own. They're only a rough guide to a shift, since a hole makes its atom's basin swell, and the border between two atoms of one element moves easily. So a species' gain of Bader electrons overstates what the hole draws from the slab, most of all where its atom is bonded to the surface. A bond here is a distance within about 0.4 Å of the sum of two covalent radii.", "scale": "The calculation gives only differences, so each functional is made to match one measured line of each element, which no shift depends on: Ga 2p3/2 at 1116.4 eV from the Fermi level in gallium (as given by the X-Ray Data Booklet), with HSE06 made to match r²SCAN on GaMe3 gas instead; C 1s at 290.84 eV in CH4 gas (as given by Wang and Chong, 2025); O 1s at 539.9 eV in H2O gas (as given by Ozaki et al., 2016); Cu 2p3/2 at 932.7 eV from the Fermi level in copper (as given by the X-Ray Data Booklet), with HSE06 made to match r²SCAN on Cu(hfac)(vtms) gas instead. ", "known_errors": "Our lab check was on OH, water and small molecules on oxides, half of them on TiO₂. r²SCAN missed 14 measured shifts between two lines of one element in one sample by 0.30 eV on average, or 11% of their mean size (HSE06 by 0.31 eV and PBEsol by 0.29 eV), and by 1.1 at most, and had the right sign in 14 of the 14 of 0.2 eV or more. It missed 4 distances between lines of unlike elements by 0.34 eV on average, or 0.16% (HSE06 by 0.26 eV and PBEsol by 0.53 eV), and by 0.5 at most. That met our own marks. It had no case like this one, with such a species on this sort of substrate, so these values' errors may be larger. A transition metal's own line in a compound is less sure: r²SCAN missed 6 measured shifts of Ti, Cr, Fe and Co between gases by 0.45 eV on average, or 18% (HSE06 by 0.30 eV). The scale of Ga and Cu is set in a metallic crystal, and carries over to other materials less well. On such scales r²SCAN's binding energies of gases were off from measurements by -0.1 to +0.1 eV for Sn, -1.2 to -0.3 eV for Ti, -1.1 to -0.3 eV for Cr, +0.3 to +0.4 eV for Fe and +0.2 to +0.9 eV for Co (at most 0.3%), and no other element was tested. A distance between such a line and another element's has that error too, and shifts between like compounds should be surer. On the molecules by which we chose the PAW files, r²SCAN's shifts differed on average from those of all-electron PySCF, whose whole core relaxes, by 0.04 eV for Ga (2%; 4 molecules; 0.29 eV in the final-state part alone), 0.05 eV for C (1%; 10 molecules; 0.03 eV in the final-state part alone), 0.03 eV for O (2%; 8 molecules; 0.05 eV in the final-state part alone) and 0.09 eV for Cu (16%; 3 molecules; 0.10 eV in the final-state part alone). In tests on a few insulators and semiconductors, a line moved by 0.03 eV on average and 0.16 at most with the holes twice as far apart, at the same coverage (21 holes, in PBEsol); by 0.03 eV on average and 0.10 at most with a thicker slab (9 holes, in PBEsol); by 0.01 eV on average and 0.08 at most with a finer k-mesh (15 holes, in PBEsol); by 0.03 eV on average and 0.13 at most with a cutoff of 600 eV and exact projectors (9 holes, in r²SCAN). Between our thin slabs of one compound, the distance of the substrate's own lines from each other varies by up to about 0.4 eV (0.7 in SrTiO₃). No shift of a surface species from a free molecule was checked against measurements, and such a one also has the error of the face's vacuum level. The lines are for this coverage, and include the field of the species in the other cells. In three PBEsol tests outside metals, a quarter of the coverage moved a line by 0.14 to 0.37 eV, or 14 to 27% of the species' change to the vacuum level. A line also depends on its structure: bonds 0.02 Å shorter moved one molecule's Hf 4f by 0.22 eV.", "doubts_on_the_structure": ["Its slab is in a rearranged form, 0.1 eV below that of the clean face whose lines are given here, and its energy counts from that lower one."], "substrate": {"about": "Its own lines are of a hole on one atom near the clean slab's middle, which is only 4 Å under its outermost atoms, moved by their initial-state shifts to the mean of that element's atoms there.", "binding_energy_eV": {"Cu 2p3/2": {"r²SCAN": 937.39, "HSE06": 937.46, "PBEsol": 937.4}, "O 1s": {"r²SCAN": 535.73, "HSE06": 535.67, "PBEsol": 536.01}}, "standard_deviation_of_those_atoms'_levels_in_r²SCAN_eV": {"Cu": 0.1, "O": 0.0}, "electronic_permittivity_in_the_slab's_middle_in_r²SCAN": 10.4, "change_of_the_vacuum_level_from_the_clean_face's_in_r²SCAN_eV": -0.62}, "lines": [{"line": "Ga 2p3/2", "atom": "Ga1", "which_is": "Ga in C4H10Ga, bonded to 2 C, and to 2 O of the surface", "atoms_like_it_with_itself": 1, "bond_lengths_ang": {"C": [1.98, 1.98], "surface O": [1.98, 1.98]}, "height_over_the_clean_face's_outermost_heavy_atom_ang": 1.4, "binding_energy_eV": {"r²SCAN": 1121.9, "HSE06": 1121.89, "PBEsol": 1121.76}, "shifts": [{"from": "free GaEt3's Ga bonded to 3 C", "eV": {"r²SCAN": -0.86, "HSE06": -0.88, "PBEsol": -0.9}, "initial-state_part_in_r²SCAN_eV": 0.49, "final-state_part_in_r²SCAN_eV": -1.35}], "in_r²SCAN": {"bader_charge_without_and_with_the_hole_e": [1.44, 1.73], "species'_gain_of_bader_electrons_with_the_hole": 0.25, "correction_for_the_hole's_images_already_included_eV": 2.58}}, {"line": "C 1s", "atom": "C2", "which_is": "C in C2H5, bonded to 2 H and C, and to O of the surface", "atoms_like_it_with_itself": 1, "bond_lengths_ang": {"H": [1.1, 1.1], "C": [1.51], "surface O": [1.44]}, "height_over_the_clean_face's_outermost_heavy_atom_ang": 1.8, "binding_energy_eV": {"r²SCAN": 290.99, "HSE06": 291.0, "PBEsol": 290.94}, "shifts": [{"from": "free GaEt3's C bonded to 2 H, C and Ga", "eV": {"r²SCAN": 1.5, "HSE06": 1.49, "PBEsol": 1.33}, "initial-state_part_in_r²SCAN_eV": 2.59, "final-state_part_in_r²SCAN_eV": -1.09}], "in_r²SCAN": {"bader_charge_without_and_with_the_hole_e": [0.49, -0.58], "species'_gain_of_bader_electrons_with_the_hole": 0.62, "correction_for_the_hole's_images_already_included_eV": 2.62}}, {"line": "C 1s", "atom": "C3", "which_is": "C in C4H10Ga, bonded to 2 H, C and Ga", "atoms_like_it_with_itself": 2, "bond_lengths_ang": {"H": [1.09, 1.1], "C": [1.53], "Ga": [1.98]}, "height_over_the_clean_face's_outermost_heavy_atom_ang": 2.1, "binding_energy_eV": {"r²SCAN": 288.82, "HSE06": 288.84, "PBEsol": 288.9}, "shifts": [{"from": "free GaEt3's C bonded to 2 H, C and Ga", "eV": {"r²SCAN": -0.67, "HSE06": -0.68, "PBEsol": -0.71}, "initial-state_part_in_r²SCAN_eV": 0.75, "final-state_part_in_r²SCAN_eV": -1.42}], "in_r²SCAN": {"bader_charge_without_and_with_the_hole_e": [-0.36, -1.18], "species'_gain_of_bader_electrons_with_the_hole": 0.15, "correction_for_the_hole's_images_already_included_eV": 2.71}}, {"line": "C 1s", "atom": "C4", "which_is": "C in C4H10Ga, bonded to 3 H and C", "atoms_like_it_with_itself": 2, "bond_lengths_ang": {"H": [1.09, 1.09, 1.1], "C": [1.53]}, "height_over_the_clean_face's_outermost_heavy_atom_ang": 1.9, "binding_energy_eV": {"r²SCAN": 289.53, "HSE06": 289.6, "PBEsol": 289.48}, "shifts": [{"from": "free GaEt3's C bonded to 3 H and C", "eV": {"r²SCAN": -0.79, "HSE06": -0.73, "PBEsol": -0.87}, "initial-state_part_in_r²SCAN_eV": 0.85, "final-state_part_in_r²SCAN_eV": -1.64}], "in_r²SCAN": {"bader_charge_without_and_with_the_hole_e": [0.01, -1.11], "species'_gain_of_bader_electrons_with_the_hole": 0.13, "range_of_the_like_atoms'_initial-state_shifts_from_this_one_eV": [0.0, 0.12], "correction_for_the_hole's_images_already_included_eV": 2.67}}, {"line": "C 1s", "atom": "C5", "which_is": "C in C2H5, bonded to 3 H and C", "atoms_like_it_with_itself": 1, "bond_lengths_ang": {"H": [1.09, 1.09, 1.1], "C": [1.51]}, "height_over_the_clean_face's_outermost_heavy_atom_ang": 2.1, "binding_energy_eV": {"r²SCAN": 289.6, "HSE06": 289.6, "PBEsol": 289.56}, "shifts": [{"from": "free GaEt3's C bonded to 3 H and C", "eV": {"r²SCAN": -0.72, "HSE06": -0.73, "PBEsol": -0.78}, "initial-state_part_in_r²SCAN_eV": 0.81, "final-state_part_in_r²SCAN_eV": -1.53}], "in_r²SCAN": {"bader_charge_without_and_with_the_hole_e": [0.07, -1.11], "species'_gain_of_bader_electrons_with_the_hole": 0.19, "correction_for_the_hole's_images_already_included_eV": 2.71}}, {"line": "O 1s", "atom": "O6", "which_is": "surface O bonded to Cu, and to C and Ga of the species", "atoms_like_it_with_itself": 1, "bond_lengths_ang": {"Cu": [1.96], "species C": [1.44], "species Ga": [1.98]}, "height_over_the_clean_face's_outermost_heavy_atom_ang": 0.8, "binding_energy_eV": {"r²SCAN": 536.1, "HSE06": 536.02, "PBEsol": 536.23}, "shifts": [{"from": "the substrate's own line", "eV": {"r²SCAN": 0.37, "HSE06": 0.35, "PBEsol": 0.23}, "initial-state_part_in_r²SCAN_eV": -0.69, "final-state_part_in_r²SCAN_eV": 1.06}], "in_r²SCAN": {"bader_charge_without_and_with_the_hole_e": [-1.2, -0.74], "correction_for_the_hole's_images_already_included_eV": 2.51}}, {"line": "Cu 2p3/2", "atom": "Cu7", "which_is": "surface Cu bonded to O", "atoms_like_it_with_itself": 3, "bond_lengths_ang": {"O": [1.97]}, "height_over_the_clean_face's_outermost_heavy_atom_ang": -3.0, "binding_energy_eV": {"r²SCAN": 937.36, "HSE06": 937.43, "PBEsol": 937.33}, "shifts": [{"from": "the substrate's own line", "eV": {"r²SCAN": -0.04, "HSE06": -0.03, "PBEsol": -0.06}, "initial-state_part_in_r²SCAN_eV": -0.16, "final-state_part_in_r²SCAN_eV": 0.12}], "in_r²SCAN": {"bader_charge_without_and_with_the_hole_e": [0.24, 0.77], "range_of_the_like_atoms'_initial-state_shifts_from_this_one_eV": [-0.06, 0.13], "correction_for_the_hole's_images_already_included_eV": 2.13}}, {"line": "O 1s", "atom": "O8", "which_is": "surface O bonded to 3 Cu, and to Ga of the species", "atoms_like_it_with_itself": 1, "bond_lengths_ang": {"Cu": [1.83, 1.84, 1.88], "species Ga": [1.98]}, "height_over_the_clean_face's_outermost_heavy_atom_ang": -0.4, "binding_energy_eV": {"r²SCAN": 535.89, "HSE06": 535.78, "PBEsol": 536.14}, "shifts": [{"from": "the substrate's own line", "eV": {"r²SCAN": 0.16, "HSE06": 0.11, "PBEsol": 0.13}, "initial-state_part_in_r²SCAN_eV": -0.1, "final-state_part_in_r²SCAN_eV": 0.26}], "in_r²SCAN": {"bader_charge_without_and_with_the_hole_e": [-1.15, -0.76], "correction_for_the_hole's_images_already_included_eV": 2.3}}], "agreement_of_the_functionals": {"shifts_whose_sign_they_agree_on": 7, "shifts_whose_sign_they_disagree_on": 0, "other_shifts_within_0.1_eV_of_zero_in_one_or_more": 1, "their_mean_span": "0.09 eV, or 13% of the shifts' mean size"}, "clean_face's_top_atoms'_binding_energies_in_r²SCAN_eV": ["O bonded to 3 Cu, 0.0 Å deep: 535.11", "Cu bonded to 2 O, 0.7 Å deep: 937.66", "O bonded to 4 Cu, 1.1 Å deep: 536.13", "Cu bonded to O, 1.2 Å deep: 937.54", "O bonded to 4 Cu, 2.5 Å deep: 535.58"], "structure": {"about": "In Å, with z along the outward normal. The atoms with lines are numbered, and the rest of the species and the slab's nearest atoms follow.", "cell_ang": [[11.965, 0.0, 0.0], [-5.982, 10.362, 0.0], [0.0, 0.0, 22.0]], "atoms": ["Ga1 0.00 0.00 0.00", "C2 2.73 0.54 0.38", "C3 -1.05 1.50 0.73", "C4 -2.55 1.41 0.46", "C5 3.46 1.83 0.71", "O6 1.73 0.72 -0.63", "Cu7 2.36 2.76 -4.38", "O8 -0.72 -0.25 -1.82", "H -3.10 2.28 0.83", "H -2.76 1.34 -0.62", "H -3.00 0.52 0.92", "H -0.87 1.57 1.81", "H -0.64 2.43 0.31", "C -0.57 -2.92 0.12", "C 0.37 -1.83 0.66", "H -0.51 -2.98 -0.98", "H -0.32 -3.91 0.50", "H -1.62 -2.72 0.36", "H 0.33 -1.83 1.75", "H 1.40 -2.08 0.39", "H 2.75 2.63 0.93", "H 4.12 1.68 1.56", "H 4.08 2.15 -0.13", "H 3.45 -0.23 0.07", "H 2.24 0.17 1.29", "Cu -2.12 -1.34 -2.27", "Cu -0.71 1.48 -2.47", "Cu 0.78 -1.07 -2.60", "Cu 2.14 1.25 -2.48", "O 2.37 4.55 -5.21", "Cu 3.94 3.35 -2.15", "Cu 3.51 0.61 -4.45", "Cu 1.05 0.69 -4.56", "O 5.44 -1.04 -1.34", "Cu 3.90 -1.64 -2.05", "Cu 5.18 5.36 -2.65", "Cu -4.01 0.20 -2.67", "Cu 1.01 3.79 -2.19", "O 5.48 2.39 -2.54", "Cu 3.88 2.29 -6.76", "Cu 0.89 2.28 -6.82", "Cu 5.52 0.60 -2.10", "O 2.58 4.30 -1.47", "O -0.74 3.33 -2.50", "Cu 5.34 2.84 -4.33", "O 2.22 -2.25 -2.48", "Cu -0.64 3.25 -4.33", "Cu 2.16 -4.03 -2.06", "Cu 0.97 5.58 -4.58"]}, "run_times": ["the ground state of a slab in VASP, in PBEsol and then r²SCAN and then HSE06, with its answer to a field (118 atoms): 7,747 s on 16 vCPUs (AMD EPYC).", "a core hole of a slab in VASP, in PBEsol and then r²SCAN and then HSE06, 8 runs (118 atoms): 1,524 to 2,340 s each on 16 vCPUs (AMD EPYC, Intel Xeon)."]}